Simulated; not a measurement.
{"formula": "BaMnTeO6", "space_group": "P312", "property": "magnetic ground state among collinear orders", "method": {"name": "r²SCAN+U (U = 1.7 eV on Mn)", "program": "dft", "known_error": "On oxides and halides with a U in our tests, it told rightly whether a magnet has a net moment or is an antiferromagnet in 158 of 184, missed measured ordered moments by 0.3 μB on average, and gave an order to 10 of 11 that really have none. Its competing phases and elements may have used one too. Put on one zero, their energies agreed within 0.13 meV per atom in nine of ten, but about one magnetic run in fifty ended in another state."}, "notes": ["The moments are spins alone, and a site's is that within a sphere whose radius is about 0.4 of its atom's shortest bond.", "The values with spin–orbit coupling rest on a further run, with no atom moved and the spins started along c. All the others leave it out.", "In our tests on oxides, the gap in r²SCAN with a U missed measured ones by 0.5 eV on average, and was about as often too wide as too narrow.", "The nearest spins form triangles, whose three spins can't all be opposed. So a non-collinear order, which this search leaves out, may be lower."], "caution": "Some of these results are doubtful; see the notes after them.", "structure": {"cell": {"a": 5.115, "c": 5.824}, "sites": [["Ba", "1a", 0, 0, 0], ["Mn", "1d", "1/3", "2/3", 0.5], ["Te", "1f", "2/3", "1/3", 0.5], ["O", "6l", 0.0028, 0.386, 0.6854]], "relaxed_in": "r²SCAN+U (U = 1.7 eV on Mn)", "starting_structure": "a calculated one from the Alexandria database"}, "values": {"magnetic_order": "antiferromagnetic", "kind_of_order_is_decided_in_this_method": true, "net_moment_μB_per_formula_unit": 0.0, "site_moments_μB": {"Mn": [2.63, -2.63]}, "with_spin_orbit": {"sizes_of_spin_moments_μB": {"Mn": 2.63}}, "without_it_on_the_same_k_points": {"sizes_of_spin_moments_μB": {"Mn": 2.63}}, "list_of_orders": [{"order": "the ground state's order (spins opposed in 2/3 of the Mn–Mn pairs at 5.12 Å and none at 5.82 Å)", "energy_meV_per_magnetic_atom": -1.0}, {"order": "spins opposed in 2/3 of the Mn–Mn pairs at 5.12 Å and all at 5.82 Å", "energy_meV_per_magnetic_atom": -1.0}, {"order": "spins opposed in none of the Mn–Mn pairs at 5.12 Å and all at 5.82 Å", "energy_meV_per_magnetic_atom": 0.0}, {"order": "parallel spins", "energy_meV_per_magnetic_atom": 0}]}, "ground_state": {"method": "r²SCAN+U", "program": "dft", "energy_above_hull_meV_per_atom": 0}, "notes_on_the_results": {"notes": ["By their coarse meshes of k-points, the list's energies can be several meV off.", "Spins are opposed in 2/3 of the Mn–Mn pairs at 5.12 Å and in none at 5.82 Å. The spins form alternating (100) layers, 4.4 Å apart.", "This is the lowest state found from five collinear starts. The list's distances and energies, per Mn, are from rougher runs with fewer k-points, on the structure relaxed from parallel spins. With the full k-points, and relaxed only where that promised a gain, this state lies 1.0 meV per Mn below parallel spins. Relaxing this order promised next to no gain, so its structure is the one to which the parallel start relaxed. The list leaves out the state without moments, which lies at +3195."]}}